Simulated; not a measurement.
{"material": "amorphous Al₇₉La₁₄B₇ oxynitride with 10% N", "family": "silicate glasses and oxynitrides", "design": {"base": "Al", "second": "La", "second_percent": 14, "third": "B", "third_percent": 7, "fourth": null, "fourth_percent": 0, "nitrogen": 10}, "nominal_atomic_percent": {"Al": 32.53, "B": 2.88, "La": 5.76, "N": 5.88, "O": 52.94}, "method": "The learned potential PET-MAD-S 1.6 cooled 6 melts of about 102 atoms (starting temperature 3200 to 3700 K) at 89 to 100 K/ps, with its pressure corrected to DFT's, to 45% of their starting temperature, and then to 300 K in a few ps. r²SCAN+rVV10 then relaxed each glass's atoms and volume at 0 K. Springs kept the hot anions from pairing. So fast a quench leaves more disorder than a real glass has, and the composition may really crystallise or unmix. VASP then calculated the cells in r²SCAN+rVV10 at one k-point, without spin. A cell counts as relaxed if no force is over 0.15 eV/Å. A learned potential proposes how the ions follow a strain or a field, and directions in which it slides are pinned. That can leave one cell's modulus a fifth too high. The moduli are Voigt's averages, an upper bound. Neighbours are counted within 1.32 times the cation's usual distance to its three nearest anions, and their means are over the cations. The mean bond length averages each kind of bond's median. The formation energy is from the elements' crystals and molecules, whose runs had their own cutoff and k-meshes, with no correction. ε∞ and the Born charges are plain r²SCAN's. The spectrum is VASP's r²SCAN+U, with a U of 3 eV on La's 4f shell, in Dudarev's form. It is of independent electrons on a 2×2×2 mesh, with the empty bands raised by HSE06's shift from r²SCAN+U's levels. Tauc's line is fitted where α is 30,000 to 200,000 per cm, and no gap is given where it ends well below the cells' lowest transitions. The index is at 633 nm, from ε∞ in a finite field, with that spectrum's dispersion.", "check_against_measurements": {"summary": "Against measurements on dense films and bulk glasses of oxides and oxynitrides, this method's mean error, and its root-mean-square error in a change, were: density 1% low and 5% (45 cases); Young's modulus 18% low and 21% (29 cases); index 1% high and 3% (34 cases); dielectric constant κ 3% low and 37% (76 cases); Tauc gap 13% low and 23% (31 cases, and 1 with no value). Over amorphous materials of all sorts, they were 1% high and 2% for 50 bond lengths, and 1% high and 13% for 53 coordination numbers. No formation energy or thermal conductivity was compared. Those cases had no U on La, so the Tauc gap and the index with it haven't been compared with measurements.", "properties": {"density": {"bar": "met", "least_change_taken_as_resolved": "12%"}, "Young's modulus": {"bar": "missed, with an error in a change of 21% (23% among films), against a bar of 11% and 64% for predicting no change", "least_change_taken_as_resolved": "26%"}, "refractive index": {"bar": "missed, with an error in a change of 4.1% among films, against a bar of 3.5% and 19% for predicting no change", "least_change_taken_as_resolved": "7%"}, "dielectric constant κ": {"bar": "missed, with an error in a change of 37% (45% among films), against a bar of 15% and 90% for predicting no change", "least_change_taken_as_resolved": "45%"}, "Tauc gap": {"bar": "missed, with an error in a change of 23%, against a bar of 9% and 39% for predicting no change", "least_change_taken_as_resolved": "26%"}, "mean bond length": {"bar": "missed, with an error in a change of 2.7% among films, against a bar of 2% and 22% for predicting no change", "least_change_taken_as_resolved": "4%"}, "mean coordination number": {"bar": "missed, with an error in a change of 13% (15% among films), against a bar of 10% and 69% for predicting no change", "least_change_taken_as_resolved": "17%"}}}, "caution": "Some of these results are doubtful; see the notes after them.", "density_g_per_cm3": {"mean": 3.682, "standard_error": 0.028, "cells": 6}, "youngs_modulus_gpa": {"mean": 125.695, "standard_error": 5.317, "cells": 6}, "refractive_index": {"mean": 1.775, "standard_error": 0.006, "cells": 4}, "static_dielectric_constant": {"mean": 10.933, "standard_error": 0.28, "cells": 4}, "tauc_gap_ev": {"mean": 5.349, "standard_error": 0.089, "cells": 4}, "mean_coordination": {"mean": 4.706, "standard_error": 0.036, "cells": 6}, "mean_bond_length_angstrom": {"mean": 1.952, "standard_error": 0.003, "cells": 6}, "formation_energy_ev_per_atom": {"mean": -3.052, "standard_error": 0.008, "cells": 6}, "reuss_lower_bound_on_youngs_modulus_gpa": 117.489, "neighbours": {"Al": {"N": {"number": 0.543, "median_distance_angstrom": 1.867}, "O": {"number": 3.829, "median_distance_angstrom": 1.796}}, "B": {"N": {"number": 0.778, "median_distance_angstrom": 1.414}, "O": {"number": 2.167, "median_distance_angstrom": 1.404}}, "La": {"N": {"number": 0.514, "median_distance_angstrom": 2.697}, "O": {"number": 7.0, "median_distance_angstrom": 2.538}}, "N": {"Al": {"number": 3.0, "median_distance_angstrom": 1.867}, "B": {"number": 0.389, "median_distance_angstrom": 1.414}, "La": {"number": 0.5, "median_distance_angstrom": 2.697}}, "O": {"Al": {"number": 2.352, "median_distance_angstrom": 1.796}, "B": {"number": 0.12, "median_distance_angstrom": 1.404}, "La": {"number": 0.756, "median_distance_angstrom": 2.538}}}, "spectrum": {"note": "Near and below the gap it includes the defect states that so fast a quench leaves.", "photon_energy_ev": [4.3, 4.8, 5.3, 5.8, 6.3, 6.8, 7.3, 7.8, 8.3], "epsilon_2": [0.0, 0.006, 0.045, 0.112, 0.332, 0.619, 1.101, 1.699, 2.212]}, "notes_on_the_results": {"known_limit": "Over the 6 cells of amorphous Al₇₉La₁₄B₇ oxynitride with 10% N, 2 of the 18 B atoms have only two neighbours. The learned potential's fast quench often leaves such atoms, so boron's coordination here, and the properties that depend on it, needn't be a real glass's.", "remarks": ["HSE06's highest filled and lowest empty levels at Γ, which may be a defect's, lie 4.34, 4.90, 4.62, 4.54 eV apart in the cells. It puts the six levels on each side of the gap 1.05 eV further apart, on average, than r²SCAN+U does.", "Tauc's line is fitted to the cells' mean r²SCAN+U spectrum of independent electrons, raised by that much, where α is 30,000 to 200,000 cm⁻¹. α first reaches 10,000 cm⁻¹ at 5.55 eV and 100,000 cm⁻¹ at 6.80 eV.", "The cells' own indices are 1.771, 1.785, 1.761, 1.783, and those cells' mean density is 3.701 g/cm³."]}, "run_times": ["melt and quench on the learned potential PET-MAD-S 1.6, 6 runs (102 atoms): 3,158 to 4,599 s each on 4 vCPUs (AMD EPYC, Intel Xeon).", "r²SCAN+rVV10 relaxation in VASP, 6 runs (102 atoms): 250 to 447 s each on 16 vCPUs (AMD EPYC, Intel Xeon).", "r²SCAN response to a field in VASP, 4 runs (102 atoms): 740 to 1,216 s each on 16 vCPUs (Intel Xeon).", "r²SCAN+rVV10 force constants in VASP, 4 runs (102 atoms): 528 to 970 s each on 16 vCPUs (AMD EPYC, Intel Xeon).", "r²SCAN+rVV10 elastic constants in VASP, 6 runs (102 atoms): 748 to 1,933 s each on 16 vCPUs (AMD EPYC, Intel Xeon).", "HSE06 levels in VASP, 4 runs (102 atoms): 116 to 225 s each on 16 vCPUs (AMD EPYC, Intel Xeon).", "r²SCAN+U levels in VASP, 4 runs (102 atoms): 137 to 227 s each on 4 vCPUs (AMD EPYC).", "r²SCAN+U optical spectrum in VASP, 4 runs (102 atoms): 413 to 785 s each on 16 vCPUs (AMD EPYC)."]}